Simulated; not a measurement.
{"formula": "CdO", "space_group": "Pm-3m", "property": "orbital make-up of the electronic states", "method": {"name": "r²SCAN, with Löwdin's projections of the states", "program": "our DFT code", "known_error": "In our tests on 61 crystals, our DFT code and VASP agreed within 0.05 eV on a centre and 1 point on a share nine times in ten, but another choice of orbitals often changes a share by 10 to 60% of itself, and typically moves a centre by 0.1 eV, or by 0.3 for an early metal's d and 0.7 for a metal's p."}, "notes": ["Our DFT code projects the states on free atoms' orbitals, made orthogonal by Löwdin's method, and our own script averages over energy, so counts and shares are approximate.", "A shell's centre is the mean energy of the middle 80% of its filled states, over all its element's atoms, and its marks are the means around their 10% and 90% points. Its count includes its share of the bonds, so a formally empty shell has one too.", "What a shell has below the lowest energy that is counted, as in the 2s bands of N, O and F, is left out, so its count can be short.", "In our tests against measurement (in arXiv:1505.05245 and arXiv:2007.11150), r²SCAN put the d states of Zn and Cd 1.6 to 3.2 eV too high.", "Energies are from the Fermi level, and states are counted down to −12 eV, or −17 for Cd 4d. A shell may have gaps between its marks, so its centre is a mean and needn't be a level. Weight in a distant band can pull a mark far out, and the centre too.", "Densities of states are of both spins, and are converged to about 5%, except beside narrow peaks and in dips. Those at the Fermi level are averaged over about 0.1 eV, so beside a steep edge they take in its tail.", "The rest of the states lies in shells that aren't named, such as most elements' outer s, or in no orbital, as between the atoms. Most metals' empty p shells aren't projected on, so their neighbours' counts and shares take in part of that weight."], "caution": "Some of these results are doubtful; see the notes after them.", "structure": {"cell": {"a": 2.889}, "sites": [["Cd", "1a", 0, 0, 0], ["O", "1b", 0.5, 0.5, 0.5]], "relaxed_in": "r²SCAN", "starting_structure": "a calculated one from the Materials Cloud three-dimensional crystals database, as copied in the data set Massive Atomic Diversity"}, "values": {"filled_shells": {"Cd 4d": {"electrons_per_atom": 9.9, "centre_eV": -7.59, "lower_mark_eV": -8.3, "upper_mark_eV": -6.6}, "O 2p": {"electrons_per_atom": 5.2, "centre_eV": -1.94, "lower_mark_eV": -5.1, "upper_mark_eV": -0.3}}, "states_at_the_fermi_level_per_eV_per_atom": 0.06, "mean_states_per_eV_per_atom_in_ranges_from_the_fermi_level": {"−1.5 to 0 eV": 0.84, "−0.3 to 0 eV": 0.78, "0 to 0.3 eV": 0.012, "0 to 1.5 eV": 0.015}, "shares_at_the_fermi_level_percent": {"O 2p": 93, "Cd 4d": 5, "the rest": 2}, "states_at_the_fermi_level_per_eV_per_atom_of_its_element": {"Cd 4d": 0.005, "O 2p": 0.11}}, "ground_state": {"method": "r²SCAN", "program": "our DFT code", "energy_above_hull_meV_per_atom": 424, "magnetic_order": "none"}, "notes_on_the_results": {"notes": ["Averaged over about 0.1 eV, the curve that gives the ranges' means has 0.187 at its own Fermi level, so the figures at the Fermi level depend much on how the states are smeared and sampled.", "Within 1.5 eV of the Fermi level the density of states, per eV and atom and averaged over about 0.1 eV, is highest (1.57) at −0.35 eV. It stays above half of that from −0.93 to −0.18 eV. Within 1.5 eV of the Fermi level it is lowest (0.007) at +0.25 eV.", "The remaining notes are on the crystal's structure and ground state.", "The crystal lies 424 meV per atom above another structure of this formula, a measured one (COD 9006671) in space group Fm-3m."]}, "run_times": {"this_property": ["Our DFT code, r²SCAN single point with density of states (2 atoms, 12×12×12 k-mesh, 23×23×23 k-mesh for the density of states): 4 s on 4 vCPUs (AMD EPYC)."]}}